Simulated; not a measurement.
{"formula": "Mn3Sb5O9I3", "space_group": "P-1", "property": "refractive index and optical absorption", "method": {"name": "r²SCAN+U+rVV10 by independent particles, moved to HSE06's gap, without excitons, local fields, phonons or spin–orbit coupling", "program": "dft", "known_error": "We have no test on magnets, and in our tests on 54 other crystals with direct gaps over 1.2 eV, it missed the refractive index measured below the gap by 3% on average."}, "notes": ["Spin–orbit coupling, which is left out, narrows the band gap by an estimated 0.07 eV, and may move the onsets by as much.", "The onsets share the error of HSE06's gap. We have no test on such magnets, and in our tests on 44 magnetic insulators of 3d metals HSE06 missed the measured gap by 0.7 eV on average.", "Coordinates of k are in the reciprocal axes of the conventional cell.", "The remaining notes are on the crystal's structure and ground state.", "In our tests on oxides, the gap in r²SCAN with a U missed measured ones by 0.5 eV on average, and was about as often too wide as too narrow.", "r²SCAN+U+rVV10 can choose the wrong magnetic order, or give one to a crystal that really has none."], "values": {"refractive_index_at_long_wavelengths": 2.22, "electronic_permittivity": 4.91, "refractive_index_at_589_nm": 2.33, "refractive_index_at_589_nm_by_polarisation": {"at 31° from b": 2.2, "at 42° from c": 2.29, "at 31° from a": 2.47}, "birefringence_at_long_wavelengths": 0.202, "birefringence_at_589_nm": 0.27, "abbe_number": 14, "onset_of_direct_absorption_at_1_per_μm_eV": 3.32, "onset_above_band_gap_eV": 0.13, "onset_of_direct_absorption_at_10_per_μm_eV": 3.7, "direct_absorption_at_589_nm_per_μm": 0, "efficiency_of_an_ideal_solar_cell_0.5_μm_thick_by_direct_absorption_percent": 2.0}, "structure": {"cell": {"a": 8.167, "b": 8.793, "c": 12.284, "alpha": 77.63, "beta": 84.8, "gamma": 69.67}, "sites": [["Mn", "2i", 0.0212, 0.4716, 0.1297], ["Mn", "2i", 0.2931, 0.5105, 0.6451], ["Mn", "2i", 0.3914, 0.4058, 0.9347], ["Sb", "2i", 0.1214, 0.3127, 0.4985], ["Sb", "2i", 0.1833, 0.7765, 0.98], ["Sb", "2i", 0.215, 0.1686, 0.7991], ["Sb", "2i", 0.2409, 0.6644, 0.2584], ["Sb", "2i", 0.4709, 0.2818, 0.2476], ["O", "2i", 0.0257, 0.7601, 0.135], ["O", "2i", 0.0808, 0.2668, 0.6593], ["O", "2i", 0.1387, 0.5328, 0.5132], ["O", "2i", 0.1465, 0.565, 0.9804], ["O", "2i", 0.2188, 0.4469, 0.2357], ["O", "2i", 0.2308, 0.3869, 0.8043], ["O", "2i", 0.351, 0.7021, 0.1056], ["O", "2i", 0.4371, 0.6476, 0.9045], ["O", "2i", 0.4926, 0.4758, 0.2954], ["I", "2i", 0.0932, 0.8378, 0.6813], ["I", "2i", 0.2846, 0.1302, 0.0807], ["I", "2i", 0.4821, 0.8055, 0.4251]], "relaxed_in": "r²SCAN+U+rVV10 (U = 1.7 eV on Mn)", "starting_structure": "a calculated one from the Materials Project"}, "ground_state": {"method": "r²SCAN+U+rVV10", "program": "dft", "energy_above_hull_meV_per_atom": 0, "magnetic_order": "antiferromagnetic"}, "notes_on_the_results": {"notes": ["Every transition is moved up by 0.66 eV, which makes the least direct gap 3.27 eV, as in HSE06. The band gap in HSE06 is 3.20 eV, and without phonons nothing is absorbed between the two.", "The transition across r²SCAN+U+rVV10's least direct gap, at a point near k = (0.26, 0.53, −0.21), is weak: its Kane energy 2|p|²/m is 0.04 eV, as a mean over polarisations. The first transition at that point whose mean Kane energy is 1 eV or more lies 0.72 eV higher.", "Some polarisation reaches 1 per μm at 3.30 eV, and at 3.68 eV all of them do, a spread of 0.38 eV. The first polarisation lies at 38° from c and the last at 48° from b, 77° apart.", "Up to 10 eV, the mean ε₂, smoothed by 0.1 eV, has a peak of 6.2 at 6.0 eV.", "Sunlight (AM1.5G) offers 1.1 mA/cm² above the band gap of 3.20 eV, of which a film 500 nm thick on a mirror, with no reflection at its front, absorbs 0.8 by direct transitions. With only the radiative loss of a perfect absorber with that gap, a film's efficiency would be 2.0%.", "In a magnet one shift for all transitions is crude, and those within an ion's own shell, which colour many such crystals, are missing. Local fields would lower the index and the absorption most for light polarised perpendicular to its layers. In our tests on four layered semiconductors, that index less the one within the layers was 0.2 to 0.6 too high, so a large birefringence may be half the real one, and a small one many times too small or of the wrong sign. If p, d or f levels of Sb and I form a band edge, spin–orbit coupling mixes them, which can brighten a weak or forbidden transition, though not one that parity forbids, and can shrink the spread between polarisations."]}, "run_times": {"this_property": ["HSE06 single point with band energies (40 atoms, 12 k-points, bands at 8 k-points, spin-polarised): 3.3 min on 32 vCPUs (AMD EPYC).", "r²SCAN+U+rVV10 single point with independent-particle optics (40 atoms, 64 k-points, 409 bands, k·p interpolation between the k-points, spin-polarised): 9.0 min on 16 vCPUs (AMD EPYC).", "r²SCAN+U+rVV10 single point with independent-particle optics (40 atoms, 64 k-points, 1 k-point for the optics, 102 empty bands, spin-polarised): 12 min on 16 vCPUs (AMD EPYC).", "Together these used 7.4 vCPU-hours."]}}